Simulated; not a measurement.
{"material": "amorphous Hf₅₅Al₂₃Zr₂₂ oxynitride with 10% N", "family": "amorphous high-κ oxides", "design": {"base": "Hf", "second": "Al", "second_percent": 23, "third": "Zr", "third_percent": 22, "fourth": null, "fourth_percent": 0, "nitrogen": 10}, "nominal_atomic_percent": {"Al": 8.23, "Hf": 19.68, "N": 6.42, "O": 57.8, "Zr": 7.87}, "method": "One cell of this glass, which learned potentials quenched from the melt and DFT then relaxed. One cell's values scatter about the glass's. Springs kept the hot anions from pairing. So fast a quench leaves more disorder than a real glass has, and the composition may really crystallise or unmix. VASP then calculated the cells in r²SCAN+rVV10 at one k-point, without spin. A cell counts as relaxed if no force is over 0.15 eV/Å. A learned potential proposes how the ions follow a strain or a field, and directions in which it slides are pinned. That can leave one cell's modulus a fifth too high. The moduli are Voigt's averages, an upper bound. Neighbours are counted within 1.32 times the cation's usual distance to its three nearest anions, and their means are over the cations. The mean bond length averages each kind of bond's median. The formation energy is from the elements' crystals and molecules, whose runs had their own cutoff and k-meshes, with no correction. The electrons' responses are plain r²SCAN's. The spectrum is of independent electrons on a finer mesh, with the empty bands raised by HSE06's shift. Tauc's line is fitted where α is 30,000 to 200,000 per cm, and no gap is given where it ends well below the cells' lowest transitions. The index is at 633 nm, from ε∞ in a finite field, with that spectrum's dispersion.", "check_against_measurements": {"summary": "Against measurements on dense films and bulk glasses of oxides and oxynitrides, this method's mean error, and its root-mean-square error in a change, were: density 1% low and 5% (45 cases); Young's modulus 18% low and 21% (29 cases); index 1% high and 3% (34 cases); dielectric constant κ 3% low and 37% (76 cases); Tauc gap 13% low and 23% (31 cases, and 1 with no value). Over amorphous materials of all sorts, they were 1% high and 2% for 50 bond lengths, and 1% high and 13% for 53 coordination numbers. No formation energy or thermal conductivity was compared.", "properties": {"density": {"bar": "met", "least_change_taken_as_resolved": "12%"}, "Young's modulus": {"bar": "missed, with an error in a change of 21% (23% among films), against a bar of 11% and 64% for predicting no change", "least_change_taken_as_resolved": "26%"}, "refractive index": {"bar": "missed, with an error in a change of 4.1% among films, against a bar of 3.5% and 19% for predicting no change", "least_change_taken_as_resolved": "7%"}, "dielectric constant κ": {"bar": "missed, with an error in a change of 37% (45% among films), against a bar of 15% and 90% for predicting no change", "least_change_taken_as_resolved": "57%"}, "Tauc gap": {"bar": "missed, with an error in a change of 23%, against a bar of 9% and 39% for predicting no change", "least_change_taken_as_resolved": "26%"}, "mean bond length": {"bar": "missed, with an error in a change of 2.7% among films, against a bar of 2% and 22% for predicting no change", "least_change_taken_as_resolved": "4%"}, "mean coordination number": {"bar": "missed, with an error in a change of 13% (15% among films), against a bar of 10% and 69% for predicting no change", "least_change_taken_as_resolved": "17%"}}}, "atoms_in_the_cell": {"Al": 8, "Hf": 20, "N": 6, "O": 59, "Zr": 8}, "density_g_per_cm3": 7.547, "youngs_modulus_gpa": 146.786, "mean_coordination": 5.833, "mean_bond_length_angstrom": 2.054, "formation_energy_ev_per_atom": -3.408, "static_dielectric_constant": 18.954, "refractive_index": 2.118, "tauc_gap_ev": 4.562, "bulk_modulus_gpa": 123.57, "shear_modulus_gpa": 56.368, "electronic_dielectric_constant": 4.328, "hse06_gap_between_levels_at_gamma_ev": 3.977, "failures": [], "structure_from_the_learned_potential": {"cubic_cell_side_angstrom": 10.718, "positions_angstrom": {"Al": [[1.619, 0.425, 3.658], [9.889, 0.24, 5.656], [10.532, 6.837, 1.824], [4.685, 4.332, 2.57], [5.511, 1.026, 0.769], [2.02, 9.042, 1.838], [3.097, 6.598, 3.797], [8.574, 3.83, 4.464]], "Hf": [[4.388, 7.48, 7.202], [8.93, 1.397, 2.584], [8.5, 6.793, 10.457], [4.806, 8.236, 0.183], [7.523, 8.072, 5.782], [5.852, 1.767, 3.885], [7.101, 9.795, 9.017], [0.57, 7.086, 8.641], [4.42, 1.971, 8.766], [2.348, 1.493, 6.276], [10.229, 3.641, 0.716], [1.876, 9.009, 6.043], [10.05, 9.163, 3.424], [6.814, 4.03, 10.264], [4.505, 9.34, 4.445], [6.737, 9.534, 2.249], [2.765, 1.882, 1.042], [0.066, 6.158, 5.45], [6.848, 6.268, 2.59], [7.308, 2.111, 7.244]], "N": [[3.506, 3.01, 7.041], [3.14, 10.689, 5.008], [2.64, 8.451, 7.892], [3.357, 7.735, 5.206], [10.342, 0.561, 3.863], [2.111, 0.173, 1.905]], "O": [[6.59, 7.68, 1.023], [5.851, 2.297, 10.358], [0.299, 3.578, 9.611], [3.111, 4.149, 1.823], [6.169, 10.489, 4.055], [5.351, 8.446, 8.973], [0.427, 9.018, 9.397], [1.992, 5.85, 9.487], [2.355, 7.231, 2.243], [8.522, 4.617, 0.34], [6.231, 6.249, 6.644], [0.221, 8.706, 1.537], [0.751, 0.018, 6.458], [0.819, 5.472, 7.235], [0.316, 7.868, 6.535], [8.496, 8.791, 10.252], [1.832, 2.177, 4.343], [7.782, 3.859, 6.169], [6.882, 1.027, 2.022], [10.444, 7.144, 3.667], [3.071, 3.139, 9.805], [8.748, 6.761, 1.787], [9.095, 1.347, 6.747], [9.584, 3.349, 2.783], [5.598, 8.772, 6.083], [8.975, 9.446, 5.189], [4.875, 3.596, 4.175], [2.825, 8.785, 0.186], [8.775, 10.002, 2.001], [1.306, 9.261, 3.867], [5.898, 3.592, 8.118], [10.259, 4.24, 4.946], [7.832, 8.759, 7.571], [6.1, 10.094, 0.283], [3.761, 5.539, 7.236], [0.776, 0.733, 9.744], [0.574, 5.182, 1.788], [10.567, 6.717, 10.677], [7.051, 8.021, 3.686], [4.708, 6.031, 3.2], [7.784, 2.238, 4.098], [5.806, 2.028, 5.902], [7.583, 5.08, 3.842], [1.051, 2.685, 1.68], [4.3, 6.346, 0.204], [6.172, 0.724, 8.254], [1.863, 5.41, 4.35], [9.337, 6.409, 8.565], [8.345, 3.205, 8.738], [6.947, 5.832, 9.38], [6.069, 4.531, 1.451], [3.867, 0.684, 10.416], [8.819, 0.345, 9.208], [4.544, 1.866, 2.103], [9.521, 1.667, 0.655], [3.152, 0.556, 7.937], [4.679, 9.058, 2.366], [0.903, 2.572, 7.321], [8.788, 6.455, 5.966]], "Zr": [[10.203, 1.953, 8.637], [9.975, 10.172, 10.66], [2.288, 9.984, 9.294], [2.523, 5.771, 0.701], [0.95, 3.78, 3.468], [7.884, 5.391, 7.513], [4.999, 4.171, 6.274], [2.085, 4.17, 8.173]]}}, "structure_relaxed_by_dft": {"cubic_cell_side_angstrom": 10.684, "positions_angstrom": {"Al": [[1.633, 0.422, 3.637], [9.859, 0.247, 5.63], [10.517, 6.822, 1.822], [4.657, 4.298, 2.561], [5.475, 1.013, 0.768], [2.005, 9.011, 1.843], [3.072, 6.563, 3.794], [8.526, 3.804, 4.468]], "Hf": [[4.383, 7.447, 7.188], [8.888, 1.397, 2.574], [8.475, 6.777, 10.427], [4.783, 8.184, 0.196], [7.493, 8.036, 5.758], [5.812, 1.732, 3.883], [7.075, 9.763, 8.995], [0.59, 7.084, 8.613], [4.417, 1.958, 8.725], [2.356, 1.508, 6.244], [10.176, 3.656, 0.721], [1.87, 8.988, 6.035], [10.024, 9.135, 3.414], [6.756, 4.033, 10.221], [4.49, 9.289, 4.412], [6.734, 9.491, 2.226], [2.739, 1.9, 1.025], [0.061, 6.128, 5.438], [6.821, 6.233, 2.57], [7.294, 2.093, 7.239]], "N": [[3.523, 3.0, 7.019], [3.141, 10.657, 4.975], [2.617, 8.406, 7.881], [3.339, 7.7, 5.206], [10.326, 0.567, 3.845], [2.109, 0.175, 1.879]], "O": [[6.592, 7.635, 0.995], [5.842, 2.279, 10.331], [0.31, 3.593, 9.596], [3.075, 4.112, 1.829], [6.16, 10.422, 4.031], [5.329, 8.425, 8.949], [0.423, 9.012, 9.365], [2.021, 5.857, 9.443], [2.329, 7.195, 2.24], [8.464, 4.62, 0.339], [6.209, 6.233, 6.624], [0.213, 8.687, 1.523], [0.756, 0.028, 6.424], [0.816, 5.461, 7.22], [0.312, 7.846, 6.503], [8.465, 8.785, 10.233], [1.86, 2.176, 4.314], [7.675, 3.851, 6.138], [6.844, 1.014, 2.017], [10.426, 7.124, 3.663], [3.072, 3.136, 9.782], [8.736, 6.736, 1.787], [9.082, 1.373, 6.711], [9.538, 3.344, 2.784], [5.574, 8.739, 6.061], [8.942, 9.423, 5.175], [4.876, 3.578, 4.167], [2.812, 8.738, 0.191], [8.751, 9.982, 2.005], [1.326, 9.23, 3.824], [5.881, 3.569, 8.119], [10.203, 4.207, 4.963], [7.804, 8.725, 7.549], [6.072, 10.052, 0.279], [3.758, 5.511, 7.216], [0.791, 0.761, 9.713], [0.567, 5.157, 1.792], [10.566, 6.694, 10.648], [7.027, 7.982, 3.67], [4.681, 5.998, 3.195], [7.752, 2.214, 4.09], [5.792, 2.001, 5.893], [7.566, 5.066, 3.829], [1.014, 2.667, 1.673], [4.289, 6.291, 0.229], [6.144, 0.718, 8.232], [1.843, 5.377, 4.348], [9.317, 6.408, 8.547], [8.332, 3.241, 8.688], [6.917, 5.842, 9.341], [6.036, 4.505, 1.445], [3.856, 0.677, 10.382], [8.786, 0.368, 9.154], [4.519, 1.866, 2.099], [9.467, 1.679, 0.636], [3.153, 0.543, 7.895], [4.667, 8.992, 2.332], [0.922, 2.584, 7.297], [8.759, 6.427, 5.952]], "Zr": [[10.185, 1.981, 8.607], [9.942, 10.165, 10.62], [2.296, 9.968, 9.279], [2.489, 5.74, 0.694], [0.925, 3.75, 3.462], [7.876, 5.376, 7.506], [5.031, 4.16, 6.244], [2.11, 4.177, 8.144]]}}, "run_times": ["melt and quench on the learned potential PET-MAD-S 1.6 (with VASP's single points, to correct its pressure), 6 runs (98 to 103 atoms): 5,162 to 12,408 s each on 4 vCPUs (AMD EPYC).", "r²SCAN+rVV10 relaxation in VASP, 6 runs (98 to 103 atoms): 376 to 1,146 s each on 16 vCPUs (AMD EPYC).", "r²SCAN response to a field in VASP, 4 runs (98 to 103 atoms): 857 to 1,720 s each on 16 vCPUs (AMD EPYC, Intel Xeon).", "r²SCAN+rVV10 force constants in VASP, 4 runs (98 to 103 atoms): 556 to 847 s each on 16 vCPUs (AMD EPYC, Intel Xeon).", "r²SCAN+rVV10 elastic constants in VASP, 6 runs (98 to 103 atoms): 822 to 1,437 s each on 16 vCPUs (AMD EPYC, Intel Xeon).", "HSE06 levels in VASP, 4 runs (98 to 103 atoms): 154 to 280 s each on 16 vCPUs (AMD EPYC, Intel Xeon).", "r²SCAN optical spectrum in VASP, 4 runs (98 to 103 atoms): 554 to 908 s each on 16 vCPUs (AMD EPYC, Intel Xeon)."]}